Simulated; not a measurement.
{"formula": "Pt3In2Bi", "space_group": "Cmcm", "property": "orbital make-up of the electronic states", "method": {"name": "r²SCAN, with Löwdin's projections of the states", "program": "our DFT code", "known_error": "In our tests on 61 crystals, our DFT code and VASP agreed within 0.05 eV on a centre and 1 point on a share nine times in ten, but another choice of orbitals often changes a share by 10 to 60% of itself, and typically moves a centre by 0.1 eV, or by 0.3 for an early metal's d and 0.7 for a metal's p."}, "notes": ["Our DFT code projects the states on free atoms' orbitals, made orthogonal by Löwdin's method, and our own script averages over energy, so counts and shares are approximate.", "A shell's centre is the mean energy of the middle 80% of its filled states, over all its element's atoms, and its marks are the means around their 10% and 90% points. Its count includes its share of the bonds, so a formally empty shell has one too.", "Energies are from the Fermi level, and states are counted down to −12 eV, or −17 for In 5s, In 5p, Bi 6s and Bi 6p. A shell may have gaps between its marks, so its centre is a mean and needn't be a level. Weight in a distant band can pull a mark far out, and the centre too.", "Densities of states are of both spins, and are converged to about 5%, except beside narrow peaks and in dips. Those at the Fermi level are averaged over about 0.1 eV, so beside a steep edge they take in its tail.", "The rest of the states lies in shells that aren't named, such as most elements' outer s, or in no orbital, as between the atoms. Most metals' empty p shells aren't projected on, so their neighbours' counts and shares take in part of that weight.", "These states are calculated without spin–orbit coupling, which would split Bi 6p, In 5p and Pt 5d."], "structure": {"cell": {"a": 12.604, "b": 7.254, "c": 5.535}, "sites": [["Pt", "4a", 0, 0, 0], ["Pt", "8e", 0.3284, 0, 0], ["In", "8g", 0.1671, 0.1664, 0.25], ["Bi", "4c", 0, 0.6684, 0.25]], "relaxed_in": "r²SCAN", "starting_structure": "a calculated one from the Alexandria database"}, "values": {"filled_shells": {"Pt 5d": {"electrons_per_atom": 9.0, "centre_eV": -3.33, "lower_mark_eV": -5.2, "upper_mark_eV": -1.8}, "In 5s": {"electrons_per_atom": 1.2, "centre_eV": -5.78, "lower_mark_eV": -8.0, "upper_mark_eV": -1.4}, "In 5p": {"electrons_per_atom": 1.9, "centre_eV": -3.63, "lower_mark_eV": -7.6, "upper_mark_eV": -0.6}, "Bi 6s": {"electrons_per_atom": 1.8, "centre_eV": -11.2, "lower_mark_eV": -12.5, "upper_mark_eV": -3.7}, "Bi 6p": {"electrons_per_atom": 3.0, "centre_eV": -3.87, "lower_mark_eV": -6.6, "upper_mark_eV": -0.6}}, "states_at_the_fermi_level_per_eV_per_atom": 0.38, "mean_states_per_eV_per_atom_in_ranges_from_the_fermi_level": {"−1.5 to 0 eV": 0.37, "−0.3 to 0 eV": 0.34, "0 to 0.3 eV": 0.34, "0 to 1.5 eV": 0.37}, "shares_at_the_fermi_level_percent": {"In 5p": 32, "Pt 5d": 30, "Bi 6p": 20, "In 5s": 7, "Bi 6s": 2, "the rest": 8}, "states_at_the_fermi_level_per_eV_per_atom_of_its_element": {"Pt 5d": 0.23, "In 5s": 0.082, "In 5p": 0.37, "Bi 6s": 0.055, "Bi 6p": 0.46}}, "ground_state": {"method": "r²SCAN", "program": "our DFT code", "energy_above_hull_meV_per_atom": 7, "magnetic_order": "none"}, "notes_on_the_results": {"notes": ["Within 1.5 eV of the Fermi level the density of states, per eV and atom and averaged over about 0.1 eV, is highest (0.46) at the lower end of that range. Within 1.5 eV of the Fermi level it is lowest (0.31) at +0.25 eV."]}, "run_times": {"this_property": ["Our DFT code, r²SCAN single point with density of states (12 atoms, 252 k-points, 1,452-point k-mesh for the density of states): 51 s on 16 vCPUs (AMD EPYC)."]}}